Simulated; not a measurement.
{"formula": "Ca6As2PS", "space_group": "P2_1/c", "property": "magnetic ground state among collinear orders", "method": {"name": "r²SCAN+rVV10", "program": "dft", "known_error": "On metals with no moment on V to Ni or in an f shell in our tests, it told rightly whether a magnet has a net moment or is an antiferromagnet in 4 of 7, gave moments to 7 of 18 that have no magnetic order, and made weak magnets' moments several times too large. Its competing phases and elements may have used any of our builds. Put on one zero, their energies agreed within 0.13 meV per atom in nine of ten, but about one magnetic run in fifty ended in another state."}, "notes": ["The moments are spins alone, and a site's is that within a sphere whose radius is about 0.4 of its atom's shortest bond.", "A label such as Ca1 counts that element's sites, in the structure's order.", "The polarisation is averaged over about 0.1 eV."], "caution": "Some of these results are doubtful; see the notes after them.", "values": {"magnetic_order": "ferromagnetic", "kind_of_order_is_decided_in_this_method": false, "net_moment_μB_per_formula_unit": 1.0, "magnetisation_T": 0.043, "site_moments_μB": {"Ca1": 0.04, "Ca2": 0.03, "Ca3": 0.03}, "spin_polarisation_at_fermi_level_percent": 97, "list_of_orders": [{"order": "parallel spins", "energy_meV_per_magnetic_atom": 0}, {"order": "no moments", "energy_meV_per_magnetic_atom": 15.9}]}, "structure": {"cell": {"a": 6.965, "b": 7.724, "c": 12.263, "beta": 124.3}, "sites": [["Ca", "4e", 0.0998, 0.0635, 0.2491], ["Ca", "4e", 0.25, 0.6899, 0.0717], ["Ca", "4e", 0.3932, 0.1854, 0.073], ["As", "4e", 0.2878, 0.0935, 0.7482], ["P", "2a", 0, 0, 0], ["S", "2d", 0.5, 0, 0.5]], "relaxed_in": "r²SCAN+rVV10", "starting_structure": "a calculated one from the Alexandria database"}, "ground_state": {"method": "r²SCAN+rVV10", "program": "dft", "energy_above_hull_meV_per_atom": 110}, "notes_on_the_results": {"notes": ["A rougher run with slight opposed spins ended close enough in energy to parallel spins that those may not be the lowest, so the kind of order isn't decided.", "By their coarse meshes of k-points, the list's energies can be several meV off.", "DFT often gives a metal weak moments that the real one lacks, so this one's may not be real.", "This is the lowest state found from ten collinear starts. The list's distances and energies, per Ca, are from rougher runs with fewer k-points, on the structure relaxed from parallel spins. With the two compared states relaxed and with the full k-points, the best other state lies 14.7 meV per Ca higher. Most of the moment lies outside the spheres of the atoms that count as magnetic, so these energies aren't couplings between those atoms' spins. One rougher run, whose opposed spins are slight within the atomic spheres, ended 5.1 meV per Ca above parallel spins, and isn't counted among the other states. So parallel spins may lead by less or not at all.", "The minority spin has a gap of 1.57 eV, with the Fermi level within 0.05 eV of its upper edge.", "The ground state's bands, in r²SCAN+rVV10, touch or overlap only slightly, and that functional can close a real gap."]}}